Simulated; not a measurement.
{"formula": "Rh5GaAl2", "space_group": "Pbam", "property": "orbital make-up of the electronic states", "method": {"name": "r²SCAN, with Löwdin's projections of the states", "program": "our DFT code", "known_error": "In our tests on 61 crystals, our DFT code and VASP agreed within 0.05 eV on a centre and 1 point on a share nine times in ten, but another choice of orbitals often changes a share by 10 to 60% of itself, and typically moves a centre by 0.1 eV, or by 0.3 for an early metal's d and 0.7 for a metal's p."}, "notes": ["Our DFT code projects the states on free atoms' orbitals, made orthogonal by Löwdin's method, and our own script averages over energy, so counts and shares are approximate.", "A shell's centre is the mean energy of the middle 80% of its filled states, over all its element's atoms, and its marks are the means around their 10% and 90% points. Its count includes its share of the bonds, so a formally empty shell has one too.", "Energies are from the Fermi level, and states are counted down to −12 eV, or −17 for Ga 4s, Ga 4p and Al 3p. A shell may have gaps between its marks, so its centre is a mean and needn't be a level. Weight in a distant band can pull a mark far out, and the centre too.", "Densities of states are of both spins, and are converged to about 5%, except beside narrow peaks and in dips. Those at the Fermi level are averaged over about 0.1 eV, so beside a steep edge they take in its tail.", "The rest of the states lies in shells that aren't named, such as most elements' outer s, or in no orbital, as between the atoms. Most metals' empty p shells aren't projected on, so their neighbours' counts and shares take in part of that weight."], "structure": {"cell": {"a": 5.233, "b": 10.07, "c": 4.116}, "sites": [["Rh", "2a", 0, 0, 0], ["Rh", "4g", 0.1388, 0.2677, 0], ["Rh", "4h", 0.1668, 0.6133, 0.5], ["Ga", "2c", 0, 0.5, 0], ["Al", "4h", 0.146, 0.8664, 0.5]], "relaxed_in": "r²SCAN", "starting_structure": "a calculated one from the Alexandria database"}, "values": {"filled_shells": {"Rh 4d": {"electrons_per_atom": 8.3, "centre_eV": -2.65, "lower_mark_eV": -5.0, "upper_mark_eV": -0.7}, "Ga 4s": {"electrons_per_atom": 1.0, "centre_eV": -7.46, "lower_mark_eV": -9.2, "upper_mark_eV": -2.9}, "Ga 4p": {"electrons_per_atom": 2.1, "centre_eV": -3.92, "lower_mark_eV": -6.9, "upper_mark_eV": -0.8}, "Al 3p": {"electrons_per_atom": 2.0, "centre_eV": -3.94, "lower_mark_eV": -7.0, "upper_mark_eV": -1.2}}, "states_at_the_fermi_level_per_eV_per_atom": 0.56, "mean_states_per_eV_per_atom_in_ranges_from_the_fermi_level": {"−1.5 to 0 eV": 1.06, "−0.3 to 0 eV": 0.59, "0 to 0.3 eV": 0.51, "0 to 1.5 eV": 0.37}, "shares_at_the_fermi_level_percent": {"Rh 4d": 85, "Ga 4p": 4, "Al 3p": 4, "Ga 4s": 1, "the rest": 7}, "states_at_the_fermi_level_per_eV_per_atom_of_its_element": {"Rh 4d": 0.76, "Ga 4s": 0.037, "Ga 4p": 0.18, "Al 3p": 0.082}}, "ground_state": {"method": "r²SCAN", "program": "our DFT code", "energy_above_hull_meV_per_atom": 25, "magnetic_order": "none"}, "notes_on_the_results": {"notes": ["Within 1.5 eV of the Fermi level the density of states, per eV and atom and averaged over about 0.1 eV, is highest (1.59) at −1.40 eV. Within 1.5 eV of the Fermi level it is lowest (0.19) at +1.35 eV."]}, "run_times": {"this_property": ["Our DFT code, r²SCAN single point with density of states (16 atoms, 252 k-points, 1,456-point k-mesh for the density of states): 49 s on 16 vCPUs (AMD EPYC)."]}}